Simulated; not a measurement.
{"material": "amorphous SiO₂/largely crystalline HfO₂ with an oxide layer of 75% Ba and 25% Ca", "family": "dipole layers between amorphous silica and largely crystalline hafnia", "design": {"dopant": "Ca", "codopant": "Ba", "share": 75}, "added_cations_1e14_per_cm2": {"Ba": 5.44, "Ca": 1.81}, "method": "Learned potentials made this structure. NEP89 quenched the two films, and PET-MAD relaxed them, and then, with every mass set to 25 u, melted the middle of the stack at 5000 K, held it at 3200 K for 4.5 ps, cooled it to 1400 K in 9 ps and then to 100 K, and relaxed it. r²SCAN at 500 eV (PAW, Γ point, dipole correction) then relaxed it for up to 12 steps, towards 0.12 eV/Å. Atoms tagged 0 stayed where the potentials put them, and those tagged 2 moved as one body. The undoped stacks' and crystalline oxides' values were calculated beforehand in the DFT code, with the same PAW files. A threshold shift is the vacuum step of a blank, which is the same stack with a layer of HfO₂, less this stack's.", "check_against_measurements": "This method missed its check: for six elements, differences between mean shifts were 0.32 V off, where 0.25 was allowed and predicting no change gives 0.44. That supports a large change's direction, and not its size. The other quantities are unchecked. No measured shift was compared for Ba. No measured shift was compared for Ca.", "limits": "There is no silicon channel, gate metal or fixed charge, and the layer was put at the interface by hand. The potentials have no explicit long-range electrostatics. PET-MAD's energies favour large dipoles more than r²SCAN's do, so it probably exaggerates differences between layers. The slab's free faces can set its gap. The melt's height is fixed by an assumed volume for each oxide, which the added thickness mostly repeats.", "note": "This is one small glass. Its step scatters from glass to glass by 0.6 to 1.2 V, depending on the layer, so only the mean of many is a prediction. A state's shares are as the DFT code divides it among the atoms, and another division would give other shares.", "zero_of_the_shifts": "The blank only adds HfO₂ to HfO₂, which should shift nothing, yet its vacuum step lies 0.26 ± 0.05 V from that of the stack with no layer, for an unknown cause. So the zero of these shifts is unsure by about that much, and those from the blank were mostly more negative than the measured ones.", "threshold_shift_of_all_cells_V": {"mean": -1.33, "standard_error": 0.085, "cells": 128, "mean_from_the_stack_with_no_layer": -1.065}, "r2SCAN": {"vacuum_step_hafnia_less_silica_eV": -0.451, "slab_gap_eV": 4.183, "highest_filled_state_shares": {"O": 0.95, "Si": 0.0, "Hf": 0.05, "Ba": 0.0, "Ca": 0.0}, "lowest_empty_state_shares": {"O": 0.6, "Si": 0.11, "Hf": 0.1, "Ba": 0.16, "Ca": 0.02}, "threshold_shift_V": -0.603, "largest_force_left_eV_per_angstrom": 0.079, "dopants": {"Ba": {"effective_coordination_number": 5.71, "oxygen_bond_angstrom": 2.731, "share_of_its_oxygens_on_Si": 0.44, "share_of_its_oxygens_on_Hf": 0.71}, "Ca": {"effective_coordination_number": 4.27, "oxygen_bond_angstrom": 2.343, "share_of_its_oxygens_on_Si": 0.33, "share_of_its_oxygens_on_Hf": 0.78}}, "Si_O_Si_bridges": 43, "oxygens_on_one_Si": 10, "O_O_bonds": 0}, "structure_from_the_learned_potentials": {"cell_angstrom": [10.5, 10.5, 29.0], "elements": "O Si O O O Si Si Si Si O O Si O O Si O O Si O O O Si O O O O O Si Si Si O O O O O Si O Si O Si O O O Si Si O O O Si Si O O Si O Si O O O O O O Si O O Si O O O O O O Si Hf O O Hf O Hf O Hf O O Hf O Hf O O O O O Hf Hf Hf O O Hf O O O Hf O Hf O Hf O O O O Hf Hf Hf Hf O Hf O O O Hf O O O O O Hf O Hf O O O O Hf O O O O Hf O O O O O Hf O O O Ba Ba O Ca O O Ba O Ba O O Ba Ca O Ba", "tags": "0001011010000111101011011110001101000101110000011001111010000110010101112222112111222211111122212211222211112211122221122121221111122111212222111111111111111111", "positions_angstrom": [[9.705, 2.914, 5.091], [5.353, 4.503, 6.502], [2.316, 9.972, 5.615], [6.059, 3.69, 10.476], [0.91, 6.389, 7.431], [0.403, 6.95, 10.846], [6.74, 9.653, 10.537], [0.956, 6.766, 5.832], [2.028, 4.416, 10.808], [6.154, 0.969, 7.697], [7.594, 1.298, 5.529], [10.492, 2.656, 8.241], [0.578, 3.699, 7.146], [7.736, 8.58, 9.886], [4.676, 2.86, 10.836], [1.563, 7.34, 9.754], [2.253, 10.161, 10.0], [9.18, 1.547, 5.867], [5.373, 9.884, 9.732], [6.654, 5.392, 6.122], [0.457, 1.372, 15.386], [4.142, 2.546, 13.854], [1.204, 1.643, 8.619], [2.706, 1.731, 14.022], [8.282, 7.874, 13.596], [7.594, 0.522, 10.605], [9.366, 4.368, 12.257], [7.882, 5.614, 7.128], [3.874, 9.891, 6.152], [2.011, 6.292, 8.617], [0.347, 8.15, 11.848], [6.742, 6.148, 9.973], [5.508, 2.968, 5.984], [1.295, 5.697, 11.575], [10.183, 0.298, 5.518], [0.75, 9.684, 6.081], [4.953, 0.424, 5.449], [8.025, 7.081, 9.433], [9.308, 1.839, 7.466], [1.761, 0.606, 14.86], [10.142, 10.485, 10.06], [4.758, 2.192, 12.304], [0.666, 5.363, 5.009], [6.073, 1.426, 6.131], [3.725, 6.947, 6.314], [9.153, 5.271, 6.283], [5.13, 4.514, 8.123], [1.984, 4.804, 9.237], [9.976, 3.286, 11.258], [10.303, 4.247, 5.824], [4.221, 5.457, 5.857], [9.852, 3.313, 9.615], [1.033, 0.068, 9.104], [8.865, 10.057, 12.615], [6.34, 4.703, 9.247], [3.804, 10.355, 7.716], [9.45, 1.863, 11.837], [2.442, 7.147, 5.378], [4.506, 8.368, 6.077], [0.769, 9.697, 7.714], [0.193, 8.203, 5.615], [7.497, 9.251, 13.289], [6.388, 9.141, 12.044], [7.91, 7.113, 7.778], [4.909, 0.551, 8.666], [1.14, 3.225, 11.44], [7.689, 4.542, 8.349], [4.444, 1.81, 9.618], [3.37, 6.848, 7.911], [5.178, 1.967, 14.904], [9.472, 6.618, 10.079], [9.116, 0.427, 11.207], [1.01, 6.419, 23.553], [1.002, 2.417, 21.984], [1.01, 4.942, 22.169], [4.508, 1.165, 23.565], [2.73, 0.083, 16.124], [2.771, 9.868, 18.224], [2.76, 5.269, 23.985], [0.871, 2.323, 19.838], [1.07, 8.701, 17.997], [4.766, 7.211, 14.021], [6.257, 3.828, 22.459], [6.26, 0.017, 23.991], [1.006, 1.162, 23.564], [8.006, 10.196, 22.17], [4.656, 9.066, 17.712], [2.852, 3.289, 20.22], [2.632, 8.762, 20.091], [7.694, 9.107, 18.277], [3.729, 6.019, 15.252], [4.712, 2.5, 19.796], [8.008, 6.418, 23.555], [4.504, 7.666, 21.977], [1.008, 10.197, 22.163], [10.033, 4.977, 18.437], [2.757, 2.459, 23.939], [8.003, 2.418, 21.979], [7.082, 4.413, 15.543], [6.519, 4.742, 17.392], [6.26, 7.708, 23.932], [8.007, 1.167, 23.563], [4.509, 10.193, 22.176], [2.758, 3.827, 22.463], [9.6, 1.331, 19.676], [6.204, 8.743, 20.37], [9.823, 3.782, 20.384], [9.587, 6.467, 19.744], [6.258, 9.08, 22.46], [9.757, 9.083, 22.449], [5.999, 9.983, 18.88], [0.806, 7.746, 19.789], [5.086, 3.45, 18.08], [4.508, 6.413, 23.56], [2.752, 7.711, 23.93], [9.75, 2.463, 23.941], [8.004, 7.668, 21.97], [10.338, 8.53, 13.848], [1.626, 0.918, 18.646], [9.759, 5.273, 23.983], [4.507, 4.942, 22.17], [1.348, 6.212, 18.541], [9.758, 7.714, 23.92], [0.938, 7.058, 16.424], [4.504, 2.414, 21.98], [2.756, 9.079, 22.455], [0.677, 6.844, 14.236], [8.234, 3.773, 18.2], [4.195, 0.652, 19.164], [4.853, 5.773, 16.808], [7.982, 7.709, 19.731], [9.759, 0.019, 23.981], [6.258, 5.267, 23.983], [9.718, 8.909, 20.3], [6.673, 1.313, 19.297], [8.101, 2.621, 19.87], [2.753, 0.016, 23.984], [6.849, 10.004, 14.518], [8.007, 4.946, 22.168], [1.01, 7.668, 21.966], [6.255, 2.459, 23.934], [9.756, 3.83, 22.464], [6.288, 3.659, 20.424], [0.742, 3.426, 18.204], [6.897, 6.296, 18.751], [4.31, 6.606, 19.431], [9.777, 0.015, 17.462], [10.246, 8.648, 15.784], [0.713, 4.715, 13.867], [1.912, 5.184, 15.745], [3.576, 4.053, 11.015], [2.782, 2.948, 16.812], [1.474, 9.877, 13.801], [3.064, 8.952, 11.808], [2.868, 7.665, 16.02], [9.807, 5.872, 16.739], [6.867, 5.729, 13.351], [4.633, 9.133, 15.44], [3.871, 4.149, 14.045], [7.616, 2.064, 14.607]]}, "structure_after_r2SCAN": {"cell_angstrom": [10.5, 10.5, 29.0], "elements": "O Si O O O Si Si Si Si O O Si O O Si O O Si O O O Si O O O O O Si Si Si O O O O O Si O Si O Si O O O Si Si O O O Si Si O O Si O Si O O O O O O Si O O Si O O O O O O Si Hf O O Hf O Hf O Hf O O Hf O Hf O O O O O Hf Hf Hf O O Hf O O O Hf O Hf O Hf O O O O Hf Hf Hf Hf O Hf O O O Hf O O O O O Hf O Hf O O O O Hf O O O O Hf O O O O O Hf O O O Ba Ba O Ca O O Ba O Ba O O Ba Ca O Ba", "tags": "0001011010000111101011011110001101000101110000011001111010000110010101112222112111222211111122212211222211112211122221122121221111122111212222111111111111111111", "positions_angstrom": [[9.705, 2.914, 5.091], [5.353, 4.503, 6.502], [2.316, 9.972, 5.615], [6.065, 3.708, 10.461], [0.91, 6.389, 7.431], [0.387, 6.913, 10.797], [6.777, 9.668, 10.522], [0.956, 6.766, 5.832], [2.031, 4.387, 10.802], [6.154, 0.969, 7.697], [7.594, 1.298, 5.529], [10.492, 2.656, 8.241], [0.578, 3.699, 7.146], [7.759, 8.594, 9.848], [4.692, 2.844, 10.783], [1.549, 7.347, 9.722], [2.304, 10.149, 9.973], [9.18, 1.547, 5.867], [5.397, 9.907, 9.739], [6.654, 5.392, 6.122], [0.588, 1.357, 15.153], [4.416, 2.381, 13.729], [1.204, 1.643, 8.619], [2.89, 1.746, 13.884], [8.434, 7.727, 13.419], [7.636, 0.531, 10.586], [9.359, 4.343, 12.229], [7.882, 5.614, 7.128], [3.874, 9.891, 6.152], [2.011, 6.292, 8.617], [0.312, 8.156, 11.734], [6.723, 6.169, 9.952], [5.508, 2.968, 5.984], [1.257, 5.665, 11.505], [10.183, 0.298, 5.518], [0.75, 9.684, 6.081], [4.953, 0.424, 5.449], [8.026, 7.087, 9.421], [9.308, 1.839, 7.466], [1.914, 0.605, 14.646], [10.174, 10.486, 10.035], [4.911, 2.052, 12.161], [0.666, 5.363, 5.009], [6.073, 1.426, 6.131], [3.725, 6.947, 6.314], [9.153, 5.271, 6.283], [5.13, 4.514, 8.123], [2.049, 4.801, 9.224], [10.002, 3.269, 11.243], [10.303, 4.247, 5.824], [4.221, 5.457, 5.857], [9.833, 3.312, 9.598], [1.071, 0.064, 9.105], [8.926, 10.027, 12.576], [6.341, 4.716, 9.236], [3.804, 10.355, 7.716], [9.473, 1.847, 11.835], [2.442, 7.147, 5.378], [4.506, 8.368, 6.077], [0.769, 9.697, 7.714], [0.193, 8.203, 5.615], [7.623, 9.099, 13.215], [6.467, 9.111, 12.017], [7.91, 7.113, 7.778], [4.909, 0.551, 8.666], [1.15, 3.164, 11.353], [7.689, 4.542, 8.349], [4.431, 1.848, 9.532], [3.37, 6.848, 7.911], [5.382, 1.607, 14.725], [9.454, 6.571, 10.04], [9.158, 0.416, 11.182], [1.342, 6.355, 23.218], [1.333, 2.353, 21.649], [1.341, 4.878, 21.834], [4.839, 1.101, 23.23], [2.874, 0.041, 15.894], [3.1, 9.846, 17.985], [3.091, 5.205, 23.65], [1.19, 2.31, 19.54], [1.412, 8.68, 17.734], [4.751, 7.169, 13.518], [6.589, 3.764, 22.124], [6.591, -0.047, 23.656], [1.338, 1.098, 23.229], [8.337, 10.132, 21.835], [4.957, 9.078, 17.374], [3.18, 3.292, 19.889], [2.97, 8.7, 19.79], [8.022, 9.016, 17.93], [3.97, 5.961, 14.878], [5.008, 2.494, 19.467], [8.34, 6.354, 23.22], [4.836, 7.602, 21.642], [1.339, 10.133, 21.828], [10.323, 4.897, 18.089], [3.088, 2.395, 23.604], [8.335, 2.354, 21.644], [7.514, 4.222, 15.235], [6.833, 4.711, 17.025], [6.592, 7.644, 23.597], [8.339, 1.103, 23.228], [4.84, 10.129, 21.841], [3.089, 3.763, 22.128], [9.946, 1.304, 19.442], [6.537, 8.751, 20.018], [10.141, 3.773, 20.036], [9.894, 6.441, 19.331], [6.589, 9.016, 22.125], [10.088, 9.019, 22.114], [6.358, 9.964, 18.486], [1.116, 7.69, 19.487], [5.339, 3.542, 17.774], [4.84, 6.349, 23.225], [3.083, 7.647, 23.595], [10.082, 2.399, 23.606], [8.335, 7.604, 21.635], [10.484, 8.515, 13.739], [1.986, 0.899, 18.42], [10.09, 5.209, 23.648], [4.839, 4.878, 21.834], [1.647, 6.166, 18.2], [10.09, 7.65, 23.585], [1.282, 7.067, 16.208], [4.836, 2.35, 21.645], [3.088, 9.015, 22.12], [0.973, 6.9, 14.046], [8.553, 3.764, 17.877], [4.576, 0.624, 18.898], [5.346, 5.848, 16.265], [8.286, 7.664, 19.398], [10.091, -0.045, 23.646], [6.59, 5.203, 23.648], [10.042, 8.856, 19.964], [7.103, 1.303, 18.684], [8.419, 2.576, 19.529], [3.085, -0.048, 23.649], [7.034, 9.781, 14.506], [8.339, 4.882, 21.832], [1.342, 7.604, 21.631], [6.586, 2.395, 23.599], [10.088, 3.766, 22.129], [6.621, 3.557, 20.09], [1.04, 3.366, 17.867], [7.204, 6.239, 18.427], [4.651, 6.574, 19.078], [10.084, -0.013, 17.278], [10.406, 8.546, 15.674], [0.306, 4.8, 14.242], [2.216, 5.119, 15.443], [3.577, 4.004, 11.054], [3.076, 2.909, 16.527], [1.59, 9.874, 13.608], [3.134, 8.742, 11.711], [3.174, 7.604, 15.788], [10.194, 5.67, 16.286], [6.959, 5.542, 13.092], [4.814, 9.168, 15.126], [4.408, 3.998, 13.966], [7.899, 1.837, 14.459]]}, "run_times": ["melt and quench of 2 cells with the learned potential PET-MAD, 64 runs (160 atoms): 2,040 to 4,809 s each on 4 vCPUs (AMD EPYC, Intel Xeon).", "r²SCAN relaxation, 128 runs (160 atoms): 93 to 1,182 s each on 16 vCPUs (AMD EPYC, Intel Xeon).", "HSE06 single point, 4 runs (160 atoms): 399 to 710 s each on 16 vCPUs (AMD EPYC, Intel Xeon)."]}